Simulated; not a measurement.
{"formula": "ZnCO3", "space_group": "R-3c", "property": "band gap under pressure", "method": {"name": "r²SCAN, from cells of slightly less and more volume with the shape and atoms relaxed, at 0 K", "program": "dft", "known_error": "In our tests of r²SCAN on nine mostly stiff crystals without moments, the gap's dE/d ln V was on average 1.0 eV from the measured one and its dE/dP 7 meV per GPa, though a soft crystal's error per GPa can be many times that."}, "notes": ["The remaining notes are on the crystal's structure and ground state.", "The gap in r²SCAN is typically 20 to 30% too narrow, by our tests."], "caution": "Some of these results are doubtful; see the notes after them.", "values": {"gap_slope_with_pressure_meV_per_GPa": null, "gap_slope_with_log_volume_eV": null, "least_direct_gap_slope_with_log_volume_eV": null, "hydrostatic_bulk_modulus_GPa": 130}, "measured": ["The measured bulk modulus is 124 GPa (quoted by Chuliá-Jordán et al., The Journal of Physical Chemistry C, 2020).", "Crystals usually soften as they warm, so a modulus that is measured at room temperature tends to lie below the true one at 0 K.", "Measured: bulk modulus 124 GPa."], "structure": {"cell": {"a": 4.651, "c": 14.962}, "sites": [["Zn", "6b", 0, 0, 0], ["C", "6a", 0, 0, 0.25], ["O", "18e", 0.2763, 0, 0.25]], "relaxed_in": "r²SCAN", "starting_structure": "a measured one from the Crystallography Open Database"}, "ground_state": {"method": "r²SCAN", "program": "dft", "energy_above_hull_meV_per_atom": 0, "band_gap_eV": 4.41, "magnetic_order": "none"}, "notes_on_the_results": {"notes": ["With 2% less and more volume (steps of 0.02 in ln V), and the shape and atoms relaxed, the pressure changes by +2.72 and −2.49 GPa, which is a bulk modulus of 130 GPa. Each 1% of volume changes a by 0.21% and c by 0.57%.", "The r²SCAN gap changes by +46 meV when squeezed and by −57 meV when stretched. Those make no single slope. The squeezed side alone gives a dE/d ln V of −2.30 eV and the stretched side −2.86, and neither counts as a result.", "The least direct gap changes by +36 meV when squeezed and by −51 meV when stretched. Those make no single slope. The squeezed side alone gives a dE/d ln V of −1.80 eV and the stretched side −2.55, and neither counts as a result."]}, "run_times": {"this_property": ["r²SCAN relaxation in a fixed cell, 5 runs (10 atoms, 448 k-points): from 3 s (1 step) to 9 s (2 steps) on 16 vCPUs, summing to 30 s.", "r²SCAN single point with band energies, 3 runs (10 atoms, bands at 31 k-points): from 2 s (100 k-points) to 2 s (108 k-points) on 4 vCPUs (AMD EPYC), summing to 6 s.", "Together these used 8.4 vCPU-minutes."]}}